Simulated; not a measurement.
{"formula": "PdSn2", "space_group": "I4_1/acd", "property": "relaxed structure and ground state", "method": {"name": "PBEsol", "program": "dft", "in_general": "The crystal is relaxed with density functional theory in a plane-wave PAW code, using PBEsol, a GGA functional, with spin. DFT starts from a learned potential's guess (PET-MAD or PET-OMat) where that lies near the starting structure, and from the starting structure too where the guess goes far. A few collinear magnetic orders are tried wherever a moment survives, and the relaxation keeps the starting symmetry unless such an order lowers it. All this is at 0 K, for perfectly ordered crystals, without zero-point energy, spin–orbit coupling, a Hubbard U or long-range dispersion forces."}, "values": {"volume_Å3_per_atom": 21.39, "density_g_per_cm3": 8.9, "formation_energy_eV_per_atom": -0.426, "band_gap_eV": 0.0, "magnetic_order": "none"}, "structure": {"origin_choice": 2, "cell": {"a": 6.488, "c": 24.388}, "sites": [["Pd", "16d", 0, 0.25, 0.3167], ["Sn", "16e", 0.2471, 0, 0.25], ["Sn", "16f", 0.1587, 0.4087, 0.125]], "relaxed_in": "PBEsol", "starting_structure": "a measured one from the Crystallography Open Database", "before_relaxation": {"space_group": "I4_1/acd", "origin_choice": 2, "cell": {"a": 6.491, "c": 24.353}, "sites": [["Pd", "16d", 0, 0.25, 0.3167], ["Sn", "16e", 0.2474, 0, 0.25], ["Sn", "16f", 0.1578, 0.4078, 0.125]]}}, "measured": ["Measured at an unlisted temperature: a = 6.491 Å and c = 24.353 Å (Solid State Sciences 6, 147, 2004; COD 1536200). The relaxed volume is 0.1% larger. In the measured cell, the relaxed fractional coordinates put every atom within 0.01 Å of its measured place."], "notes_on_the_results": {"notes": ["Relaxed PdSn₂: space group I4_1/acd, 24 atoms in the primitive cell, 21.39 Å³ per atom, 8.90 g/cm³", "Neighbours: Pd has 8 Sn (2 at 2.80, 2 at 2.82 and 4 at 2.83 Å) and 1 Pd at 2.84 Å. Sn1 has 4 Pd (2 at 2.80 and 2 at 2.82 Å) and 6 Sn (2 at 3.17 and 4 at 3.24 Å). Sn2 has 4 Pd at 2.83 Å and 3 Sn (1 at 2.91 and 2 at 3.17 Å).", "Formation energy: −0.426 eV per atom, from fcc Pd (space group Fm-3m) and white Sn (space group I4_1/amd; PBEsol puts this form 26 meV per atom lower than grey Sn).", "Magnetism: no moments. No lower state came from starting with parallel spins.", "Band gap (PBEsol): none, so it is a metal. The density of states at the Fermi level, averaged over about 0.1 eV, is 0.36 per eV per atom."]}, "run_times": {"this_calculation": ["The learned potential PET-MAD, first guess at the structure, which DFT may not use (24 atoms): 11 s on 4 vCPUs (AMD EPYC).", "PBEsol single point, 4 runs (24 atoms): from 18 s (64 k-points, light settings) to 29 s (64 k-points, spin-polarised, light settings) on 4 vCPUs (AMD EPYC), summing to 1.7 min.", "PBEsol single point (24 atoms, 243 k-points): 18 s on 16 vCPUs (AMD EPYC).", "PBEsol relaxation (24 atoms, 72 k-points, 6 steps): 12 s on 16 vCPUs (AMD EPYC).", "PBEsol single point with band energies (24 atoms, 100 k-points, bands at 58 k-points): 34 s on 16 vCPUs (AMD EPYC).", "Together these used 24 vCPU-minutes."]}}